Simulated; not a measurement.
{"formula": "MnIn2AlSe6", "space_group": "C2/c", "property": "electric field gradients and quadrupole couplings", "method": {"name": "r²SCAN+rVV10", "program": "dft", "known_error": "In our tests on 74 crystals, none a known magnet or with a U, 83 quadrupole couplings lay typically 10% from the measured ones, but small ones can be far off, and in four salts with nearly degenerate d orbitals Fe's Mössbauer splittings were mostly 1.6 to 3 times too large."}, "notes": ["The gradients are for atoms at rest. Vzz is the tensor's principal value of largest size. A coupling is the size of eQVzz/h, for the isotope's tabulated quadrupole moment Q (Stone, IAEA, INDC(NDS)-0833, 2021). A site's number counts its element's sites in the structure's order.", "Spin–orbit coupling is left out, which can move the gradients at and beside In. In our tests it moved some heavy elements' by next to nothing, and Bi's in Bi₂Se₃ by over half.", "The gradients are those of the magnetic state, whose order, uneven filling of the orbitals or slight distortion can give a site a gradient or an asymmetry that the structure's symmetry forbids. Where it makes a site's atoms differ, the largest is given. An NQR line leaves out the hyperfine field of that order, which would split it.", "The remaining notes are on the crystal's structure and ground state.", "r²SCAN+rVV10 can give a metal moments that are too large, or that the real one lacks, and can choose the wrong order."], "caution": "Some of these results are doubtful; see the notes after them.", "structure": {"cell": {"a": 12.467, "b": 11.418, "c": 6.877, "beta": 96.07}, "sites": [["Mn", "4e", 0, 0.0859, 0.25], ["In", "8f", 0.1782, 0.4041, 0.2807], ["Al", "4e", 0, 0.7536, 0.25], ["Se", "8f", 0.1096, 0.0821, 0.6192], ["Se", "8f", 0.1178, 0.2228, 0.079], ["Se", "8f", 0.1335, 0.3907, 0.638]], "relaxed_in": "r²SCAN+rVV10", "starting_structure": "a calculated one from the Alexandria database"}, "values": {"sites": {"Mn": {"Vzz_1e21_V_per_m2": -0.73, "asymmetry": 0.75, "isotope": "55Mn", "quadrupole_coupling_size_MHz": 5.82, "highest_NQR_line_MHz": 1.61}, "In": {"Vzz_1e21_V_per_m2": 6.67, "asymmetry": 0.85, "isotope": "115In", "quadrupole_coupling_size_MHz": 124, "highest_NQR_line_MHz": 19.5}, "Al": {"Vzz_1e21_V_per_m2": 0.17, "asymmetry": 0.59, "Vzz_axis": "towards a neighbouring Se", "isotope": "27Al", "quadrupole_coupling_size_MHz": 0.59, "highest_NQR_line_MHz": 0.167}, "Se1": {"Vzz_1e21_V_per_m2": 11.8, "asymmetry": 0.89}, "Se2": {"Vzz_1e21_V_per_m2": -21.2, "asymmetry": 0.81}, "Se3": {"Vzz_1e21_V_per_m2": -29.1, "asymmetry": 0.17}}}, "ground_state": {"method": "r²SCAN+rVV10", "program": "dft", "energy_above_hull_meV_per_atom": 83, "magnetic_order": "ferromagnetic", "kind_of_order_is_decided_in_this_method": false}, "notes_on_the_results": {"notes": ["By Löwdin's projections, Al's p orbital along the axis of Vzz holds 0.59 electrons, and the two across it 0.59 each on average. These counts move charge from anions to cations, so they compare only between sites with like neighbours, and to about 0.03 electron. In our tests an imbalance of under 0.2 electron followed the gradient poorly.", "At Mn, In, Se1, Se2 and Se3, a coarser mesh of k-points may change the gradient by up to a quarter, or by 0.04 × 10²¹ V/m² where it is small.", "Where the asymmetry is near 1, Vzz's sign and axis say little.", "The remaining notes are on the crystal's structure and ground state.", "The magnetic order is undecided, since the lowest states are too close to rank with confidence.", "The ground state's bands, in r²SCAN+rVV10, touch or overlap only slightly, and that functional can close a real gap."]}, "run_times": {"this_property": ["r²SCAN+rVV10 single point with electric field gradients, 2 runs (20 atoms, spin-polarised): 1.8 min (180 k-points) and 2.8 min (400 k-points) on 16 vCPUs (AMD EPYC).", "r²SCAN+rVV10 single point (20 atoms, 224 k-points, spin-polarised): 2.8 min on 16 vCPUs (AMD EPYC).", "Together these used 2.0 vCPU-hours."]}}